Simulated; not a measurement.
{"formula": "Fe2As3S", "space_group": "Pm", "property": "plasma frequency and Fermi velocity", "method": {"name": "r²SCAN", "program": "The DFT code and BoltzTraP2 26.3.1", "known_error": "In our tests on 28 metals, its plasma frequencies missed the measured ones by 13% in the median and were mostly too high, most of all in the magnets Fe and FeSn, at 1.7 and 2.6 times the measured."}, "notes": ["BoltzTraP2 interpolated the bands from 584 irreducible k-points. The sums over the Fermi surface are at 300 K, without spin–orbit coupling. The plasma frequency is Drude's, unscreened. All electrons are taken to have one mean free path λ, which isn't calculated. Correlations that make electrons heavier are left out.", "These are the figures of the magnetic order that is given, and can change much with that order.", "The remaining notes are on the crystal's structure and ground state.", "r²SCAN can give a metal moments that are too large, or that the real one lacks, and can choose the wrong order."], "values": {"plasma_frequency_eV": 2.05, "rms_fermi_velocity_1e5_m_per_s": 3.67, "resistivity_times_mean_free_path_1e-16_ohm_m2": 45.4, "lowest_plasma_frequency_eV": 1.1, "highest_plasma_frequency_eV": 3.07, "resistivity_times_mean_free_path_along_best_axis_1e-16_ohm_m2": 20.4, "resistivity_times_mean_free_path_along_worst_axis_1e-16_ohm_m2": 146, "spin_polarisation_of_current_percent": -1}, "structure": {"cell": {"a": 5.038, "b": 3.057, "c": 5.84, "beta": 91.27}, "sites": [["Fe", "1a", 0, 0, 0], ["Fe", "1b", 0.4765, 0.5, 0.4826], ["As", "1a", 0.1668, 0, 0.6281], ["As", "1a", 0.7989, 0, 0.3564], ["As", "1b", 0.6709, 0.5, 0.8546], ["S", "1b", 0.2989, 0.5, 0.1247]], "relaxed_in": "r²SCAN", "starting_structure": "a calculated one from the Open Quantum Materials Database"}, "ground_state": {"method": "r²SCAN", "program": "dft", "energy_above_hull_meV_per_atom": 26, "magnetic_order": "ferrimagnetic"}, "notes_on_the_results": {"notes": ["The plasma frequency is 3.07 eV along b, 1.39 at 16° from [101] and 1.10 at 24° from a, with a root mean square of 2.05.", "The resistivity times λ is 20.4 × 10⁻¹⁶ Ω m² along b, 96.7 at 8° from [101] and 146 at 16° from [10−1], with a harmonic mean of 45.4.", "The mean plasma frequency is 1.44 eV for the majority spin and 1.46 eV for the minority spin, which add in squares. In these sums the two spins have 0.10 and 0.07 states per eV and atom, with root-mean-square velocities of 3.39 and 4.03 × 10⁵ m/s. With one relaxation time, the current's spin polarisation is 1%, in favour of the minority spin."]}, "run_times": {"this_property": ["r²SCAN single point with band energies, 3 runs (6 atoms, 1,000 k-points, spin-polarised): from 26 s (bands at 222 k-points) to 32 s (bands at 584 k-points) on 16 vCPUs (AMD EPYC), summing to 86 s.", "BoltzTraP2, band interpolation and Boltzmann transport, 2 runs (6 atoms, 8 bands): 6 s (222 irreducible k-points) and 6 s (584 irreducible k-points) on 4 vCPUs (AMD EPYC).", "Together these used 24 vCPU-minutes."]}}